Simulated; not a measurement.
{"formula": "W", "space_group": "Im-3m", "property": "relaxed structure and ground state", "method": {"name": "revPBE", "program": "dft", "in_general": "The crystal is relaxed with density functional theory in a plane-wave PAW code, using revPBE, a GGA functional, with spin. DFT starts from a learned potential's guess (PET-MAD or PET-OMat) where that lies near the starting structure, and from the starting structure too where the guess goes far. A few collinear magnetic orders are tried wherever a moment survives, and the relaxation keeps the starting symmetry unless such an order lowers it. All this is at 0 K, for perfectly ordered crystals, without zero-point energy, spin–orbit coupling, a Hubbard U or long-range dispersion forces."}, "structure": {"cell": {"a": 3.193}, "sites": [["W", "2a", 0, 0, 0]], "relaxed_in": "revPBE", "starting_structure": "a measured one from the Crystallography Open Database", "before_relaxation": {"space_group": "Im-3m", "cell": {"a": 3.165}, "sites": [["W", "2a", 0, 0, 0]]}}, "values": {"volume_Å3_per_atom": 16.28, "density_g_per_cm3": 18.75, "formation_energy_eV_per_atom": 0.0, "band_gap_eV": 0.0, "magnetic_order": "none"}, "measured": ["Measured at 298 K: a = 3.165 Å (Dubrovinsky and Saxena, Physics and Chemistry of Minerals, 1997; COD 9006486). The relaxed volume is 2.7% larger."], "notes_on_the_results": {"notes": ["Relaxed W: space group Im-3m, 1 atom in the primitive cell, 16.28 Å³ per atom, 18.75 g/cm³", "Neighbours: W has 14 W (8 at 2.77 and 6 at 3.19 Å).", "Formation energy: 0.000 eV per atom, from bcc W (space group Im-3m).", "Magnetism: no moments. No lower state came from starting with parallel spins.", "Band gap (revPBE): none, so it is a metal. The density of states at the Fermi level, averaged over about 0.1 eV, is 0.43 per eV per atom."]}, "run_times": {"this_calculation": ["revPBE single point, 3 runs (1 atom): from 1 s (9×9×9 k-mesh, spin-polarised) to 1 s (15×15×15 k-mesh, light settings) on 4 vCPUs (AMD EPYC), summing to 3 s.", "revPBE relaxation, 2 runs (1 atom): 3 s (24×24×24 k-mesh, 4 steps) and 7 s (18×18×18 k-mesh, 5 steps) on 4 vCPUs.", "revPBE single point with band energies (1 atom, 14×14×14 k-mesh, bands at 413 k-points): 1 s on 4 vCPUs (AMD EPYC).", "Together these used 56 vCPU-seconds."]}}